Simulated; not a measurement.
{"formula": "BaNiRhP2", "space_group": "I-4m2", "property": "electric field gradients and quadrupole couplings", "method": {"name": "r²SCAN", "program": "our DFT code", "known_error": "In our tests on 74 crystals, 83 quadrupole couplings of various elements lay typically 10% from the measured ones, and within 25% four times in five, though small ones can be far off."}, "notes": ["The gradients are for atoms at rest. Vzz is the tensor's principal value of largest size. A coupling is the size of eQVzz/h, for the isotope's tabulated quadrupole moment Q (Stone, IAEA, INDC(NDS)-0833, 2021).", "The gradient at Ni is less sure than the known error says. In our repeats of gradients over 0.3 × 10²¹ V/m² that passed our other checks, our DFT code's and VASP's sizes differed by over a quarter at 17 of 48 sites of Ni and 12 of 44 of Ir, against 4% of all others."], "caution": "Some of these results are doubtful; see the notes after them.", "structure": {"cell": {"a": 3.95, "c": 12.366}, "sites": [["Ba", "2a", 0, 0, 0], ["Ni", "2c", 0, 0.5, 0.25], ["Rh", "2d", 0, 0.5, 0.75], ["P", "4e", 0, 0, 0.3445]], "relaxed_in": "r²SCAN", "starting_structure": "a calculated one from the Open Quantum Materials Database"}, "values": {"sites": {"Ba": {"Vzz_1e21_V_per_m2": -7.95, "asymmetry": 0.0, "Vzz_axis": "along c", "isotope": "137Ba", "quadrupole_coupling_size_MHz": 45.4, "highest_NQR_line_MHz": 22.7}, "Ni": {"Vzz_1e21_V_per_m2": 1.93, "asymmetry": 0.0, "isotope": "61Ni", "quadrupole_coupling_size_MHz": 7.55, "highest_NQR_line_MHz": 3.77}, "Rh": {"Vzz_1e21_V_per_m2": 2.14, "asymmetry": 0.0}, "P": {"Vzz_1e21_V_per_m2": -0.38, "asymmetry": 0.4}}}, "ground_state": {"method": "r²SCAN", "program": "our DFT code", "energy_above_hull_meV_per_atom": 40, "magnetic_order": "none"}, "notes_on_the_results": {"notes": ["At Ni, Rh and P, a coarser mesh of k-points may change the gradient by up to a quarter, or by 0.04 × 10²¹ V/m² where it is small."]}, "run_times": {"this_property": ["Our DFT code, r²SCAN single point with electric field gradients, 2 runs (5 atoms): 30 s (1,944 k-points) and 46 s (3,969 k-points) on 4 vCPUs (AMD EPYC)."]}}